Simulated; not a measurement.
{"material": "amorphous Ta₆₃La₃₇ oxide", "nominal_atomic_percent": {"La": 11.82, "O": 68.05, "Ta": 20.13}, "how_its_cells_were_made": "The learned potential PET-MAD-S 1.6 cooled 6 melts of about 100 atoms (starting temperature 4200 to 4500 K) at 93 to 98 K/ps, with its pressure corrected to DFT's, to 45% of their starting temperature, and then to 300 K in a few ps. VASP, in r²SCAN+rVV10 without spin, then relaxed each glass's atoms and volume at 0 K. Springs kept the hot anions from pairing. So fast a quench leaves more disorder than a real glass has, and the composition may really crystallise or unmix.", "cell": "Number 3 of 6. One cell's values scatter about the glass's.", "atoms_in_the_cell": {"La": 12, "O": 68, "Ta": 20}, "structure": {"method": "A learned potential's quench, last relaxed in r²SCAN+rVV10 by our DFT code.", "cubic_cell_side_angstrom": 11.215, "positions_angstrom": {"La": [[3.81, 9.09, 7.75], [7.35, 1.37, 4.32], [0.5, 10.17, 10.2], [10.14, 7.48, 6.4], [0.19, 10.46, 3.45], [9.21, 4.36, 2.51], [5.1, 5.49, 9.14], [6.96, 8.13, 4.64], [4.02, 10.27, 3.85], [5.98, 2.43, 0.53], [2.61, 5.05, 0.86], [0.11, 3.24, 9.66]], "O": [[2.5, 4.39, 8.68], [4.06, 9.53, 1.64], [2.25, 3.25, 2.47], [4.7, 6.21, 0.3], [6.23, 8.12, 8.58], [0.67, 5.4, 10.74], [3.21, 5.37, 5.79], [8.98, 1.49, 6.17], [2.75, 6.25, 3.08], [2.86, 2.23, 5.71], [8.12, 9.98, 9.98], [8.37, 8.66, 2.72], [2.15, 11.12, 0.31], [6.04, 11.08, 0.64], [9.69, 7.54, 11.15], [1.73, 10.39, 8.17], [1.93, 2.7, 11.1], [7.14, 6.3, 10.39], [10.55, 3.33, 4.34], [5.84, 0.16, 5.96], [4.48, 7.97, 4.96], [11.1, 9.67, 5.91], [10.56, 8.01, 3.86], [0.32, 6.32, 8.0], [9.59, 5.02, 9.54], [5.89, 5.85, 5.44], [0.1, 1.01, 1.74], [4.42, 1.19, 10.21], [8.41, 9.32, 6.21], [9.06, 4.13, 6.73], [0.06, 6.29, 2.24], [10.14, 3.22, 0.65], [9.2, 2.44, 8.67], [3.12, 6.87, 7.95], [9.37, 11.11, 4.29], [4.17, 3.79, 10.66], [8.81, 10.84, 1.41], [2.24, 0.84, 3.36], [8.01, 1.49, 10.91], [4.94, 1.49, 3.83], [1.75, 1.81, 8.61], [6.89, 8.35, 0.5], [10.31, 0.84, 10.42], [6.92, 0.86, 8.43], [7.65, 3.8, 4.16], [0.94, 8.0, 9.94], [6.7, 4.48, 1.42], [8.41, 6.38, 1.81], [7.04, 5.23, 7.69], [3.89, 0.85, 7.77], [6.43, 10.2, 3.29], [9.86, 10.93, 8.15], [9.21, 7.6, 8.68], [0.3, 1.12, 6.18], [8.25, 2.12, 2.22], [4.01, 9.6, 9.96], [6.86, 3.65, 9.84], [0.55, 3.88, 6.97], [5.7, 6.72, 2.9], [4.75, 3.17, 8.11], [1.91, 8.81, 3.65], [2.88, 10.54, 5.89], [3.9, 1.29, 1.43], [8.46, 6.3, 5.19], [4.38, 4.19, 3.76], [6.53, 2.87, 6.24], [11.0, 9.19, 1.44], [0.98, 6.52, 5.48]], "Ta": [[7.65, 8.05, 9.72], [3.43, 2.52, 3.99], [9.53, 1.46, 0.97], [10.46, 2.84, 6.06], [4.3, 6.09, 4.35], [5.65, 1.5, 7.22], [9.88, 7.74, 1.92], [3.44, 2.51, 9.32], [8.23, 4.1, 8.72], [2.04, 0.61, 6.97], [6.41, 6.27, 1.14], [7.23, 9.91, 1.59], [8.58, 0.51, 9.33], [2.01, 1.56, 1.45], [1.96, 5.51, 7.26], [4.11, 10.69, 0.22], [10.86, 6.71, 9.85], [9.63, 10.77, 6.18], [7.42, 4.76, 5.73], [1.12, 7.15, 3.73]]}}, "density": {"method": "The volume that VASP's r²SCAN+rVV10 gave after the learned potential's quench.", "known_error": "It was 4% from the measured density (root mean square) in 45 oxide glasses and dense films.", "g_per_cm3": 7.5}, "thermal_conductivity": {"method": "Calculated by the harmonic theory of Allen and Feldman, in r²SCAN+rVV10 without spin, by our plane-wave PAW DFT code. That relaxed the cell's atoms again at its volume, to 0.003 eV/Å, and found its force constants by perturbation theory, at 500 eV and Γ. They were interpolated to 4×4×4 wavevectors, with the long-ranged forces of the Born charges. A mode's diffusivity sums its couplings to the others by the heat flux, and we gave that sum's delta function a Gaussian's standard deviation of 0.98 meV, which is four spacings of the lower half of the modes. The modes have Bose–Einstein statistics, and the structure is frozen at every temperature. Anharmonicity, the long free paths of sound waves, any electrons' heat and a film's interfaces are left out.", "known_error": "It usually reads low, and it failed its check on films. For about 55 bulk oxide glasses at room temperature, it gave a median 0.8 of the measured value, and 0.65 to 1.1 for eight in ten. About a quarter of those were measured as diffusivities, which we multiplied by our own heat capacities. For 19 oxide and nitride films the median was 0.8 too, but that range was 0.5 to 1.6, and it predicted the changes between one laboratory's films no better than assuming none. In–Zn and In–Ga–Zn oxides read 0.45 to 0.75, and no oxide of Hf or Zr could be checked. Other temperatures are nearly unchecked, and the cold values can be much lower still, as Si₃N₄'s was at 100 K.", "cautions": ["Some of these results are doubtful; see the notes after them."], "at_300_k_w_per_m_k": 0.696, "along_x_y_and_z_at_300_k_w_per_m_k": [0.724, 0.676, 0.689], "by_temperature_w_per_m_k": {"100 K": 0.38, "150 K": 0.503, "200 K": 0.59, "250 K": 0.652, "300 K": 0.696, "400 K": 0.752, "500 K": 0.784, "600 K": 0.803}, "notes_on_the_results": {"cautions": ["In this cell, some interpolated modes away from Γ are imaginary, and are left out."]}}, "dielectric_response": {"method": "Perturbation theory in r²SCAN+rVV10 by our DFT code, on a shifted 2×2×2 mesh, with the ions' part from the harmonic modes at Γ. One soft mode can dominate that part in a cell.", "known_error": "These weren't themselves checked against measurements. In 356 oxide cells both constants were a median 2% above those of a method in VASP, whose static constant erred by about 25% against measured oxides. That one was 1.6 to 1.8 times too high for five of nine films with much La or Zr, and only 0.4 to 0.6 of the four highest measured constants, those of Nb₂O₅, SrTa₂O₆, LaLuO₃ and a bismuth borate.", "electronic_dielectric_constant": 4.31, "static_dielectric_constant": 39.0, "mean_born_charges_e": {"La": 4.4, "O": -2.51, "Ta": 5.9}}, "run_times": ["r²SCAN+rVV10 relaxation, perturbation theory with a field and Allen–Feldman sums in our DFT code (100 atoms): 785 s on 16 vCPUs (AMD EPYC)."]}